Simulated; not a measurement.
{"formula": "CaGe2O5", "space_group": "C2/c", "property": "pair of antisites", "of": {"defect": "Ca and Ge on each other's sites", "charge": 0}, "method": {"name": "r²SCAN supercell, relaxed in a fixed cell", "program": "dft", "known_error": "It wasn't checked against measurement; in seven tests a larger cell changed it by up to 0.34 eV, and may change it by more where the two atoms aren't neighbours or leave their sites."}, "notes": ["Two nearby atoms of unlike elements, from among Ca and Ge, were exchanged in a supercell of 96 atoms that repeats every 11.0 Å, and all atoms were relaxed in the fixed cell.", "Only the neutral defect was calculated, though in a crystal with a gap a charged one may cost less.", "An element's sites are numbered in the order in which the structure lists them.", "The remaining notes are on the crystal's structure and ground state.", "A measured crystal that otherwise matches it is reported with a distortion to a lower symmetry, which the calculated one lacks.", "The gap in r²SCAN is typically 20 to 30% too narrow, by our tests."], "values": {"energy_to_exchange_two_nearby_atoms_eV": 4.9}, "structure": {"cell": {"a": 6.558, "b": 8.786, "c": 6.887, "beta": 113.21}, "sites": [["Ca", "4e", 0, 0.3291, 0.25], ["Ge", "4a", 0, 0, 0], ["Ge", "4e", 0, 0.685, 0.25], ["O", "4e", 0, 0.0689, 0.25], ["O", "8f", 0.1055, 0.202, 0.6017], ["O", "8f", 0.1934, 0.44, 0.9267]], "relaxed_in": "r²SCAN", "starting_structure": "a calculated one from the Materials Project"}, "ground_state": {"method": "r²SCAN", "program": "dft", "energy_above_hull_meV_per_atom": 0, "magnetic_order": "none"}, "notes_on_the_results": {"notes": ["The cheapest pair is Ca–Ge1 (3.37 Å), whose exchange takes 4.90 eV.", "The mean distance to the atoms that were nearest to each site goes from 2.43 to 2.43 Å with Ge on Ca's site (7 O, which end at 1.73 to 3.43 Å) and from 1.90 to 2.24 Å with Ca on Ge1's site (6 O, which end at 2.11 to 2.34 Å). The distances that shorten by 0.4 Å or more, to under 3.6 Å, are 1 Ge–O from 2.29 to 1.73 Å, 3 Ge–O from 2.45 to 1.80 Å, 1 Ca–O from 3.12 to 2.59 Å, 1 Ca–Ge from 3.95 to 3.34 Å, 1 Ge–O from 3.24 to 2.80 Å, 1 Ge–O from 3.81 to 3.07 Å and 5 more, which may include new bonds. Besides, 1 Ge and 2 O move by 0.6 to 0.8 Å.", "The crystal's gap in r²SCAN is 3.47 eV, and the swap leaves no level deep in it, and no free electrons or holes. Its empty levels lie down to about 0.3 eV under the conduction band, and its filled levels lie up to about 0.3 eV above the valence band.", "A learned potential (PET-OMat) gave DFT its first guesses, and found no other low minimum by pushing the atoms around this pair, leaving aside any in which it goes back. Also relaxed: Ca–Ge1 (3.39 Å), at the same energy; Ca–Ge2 (3.13 Å), 0.55 eV higher. Further pairs were relaxed only with that potential, which puts Ca–Ge2 (3.45 Å) higher, though it can misrank them, but can't rule out Ca–Ge2 (3.51 Å)."]}, "run_times": {"this_property": ["The learned potential PET-OMat, relaxations of a supercell with an antisite pair (96 atoms, 5 defect positions): 2.0 min on 16 vCPUs (AMD EPYC).", "r²SCAN relaxation in a fixed cell, 4 runs (96 atoms, 8 k-points): from 48 s (6 steps) to 50 s (5 steps) on 16 vCPUs (AMD EPYC), summing to 3.3 min.", "r²SCAN single point, 8 runs (96 atoms): from 47 s (8 k-points, spin-polarised) to 1.9 min (3×3×3 k-mesh) on 16 vCPUs (AMD EPYC), summing to 10 min.", "r²SCAN single point, 2 runs (16 atoms): 10 s (48 k-points) and 18 s (162 k-points) on 4 vCPUs (AMD EPYC).", "Together these used 4.1 vCPU-hours.", "Its runs, timed or not, include those on the perfect crystal."]}}